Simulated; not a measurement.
{"formula": "CrTiO3", "space_group": "P1", "property": "electronic permittivity and Born charges", "method": {"name": "HSE06 perturbation theory, with the ions held, on the structure from r²SCAN+U (U = 1 eV on Cr and 1.4 eV on Ti), in its magnetic order", "program": "dft", "known_error": "In our tests of HSE06 on 15 magnetic insulators, beside four in which it gave no value or didn't finish, the electronic permittivity was typically 6% from the measured one, and no crystal's mean error was much over 10%, except in two compounds of Eu, whose values were 20 and 51% too high."}, "notes": ["The indices and the reflectance, at normal incidence, hold well below the gap and above the vibrations, and the polarisability is by Clausius and Mossotti's relation. A single permittivity is a mean over directions, and the single index and the reflectance follow from the mean electronic permittivity. The principal indices are listed lowest first, and the birefringence is their spread.", "Tensors have x along a and y in the plane of a and b, and a Born tensor is that of the atom at its site's listed position, with a row for each direction of the field. An element's sites are numbered in the structure's order.", "The structure's stability wasn't tested in HSE06.", "The remaining notes are on the crystal's structure and ground state.", "The crystal's structure is within 0.1 Å of space group P-1.", "In our tests on oxides, the gap in r²SCAN with a U missed measured ones by 0.5 eV on average, and was about as often too wide as too narrow.", "r²SCAN+U can choose the wrong magnetic order, or give one to a crystal that really has none.", "With a U, an order of the d orbitals can distort a crystal far more than it really does."], "caution": "Some of these results are doubtful; see the notes after them.", "values": {"electronic_permittivity": 5.96, "refractive_index": 2.44, "principal_refractive_indices": [2.379, 2.415, 2.525], "birefringence": 0.146, "reflectance_below_the_gap": 0.175, "electronic_polarisability_Å3_per_formula_unit": 7.62, "electronic_permittivity_tensor": [[6.36, 0.04, -0.08], [0.04, 5.81, 0.05], [-0.08, 0.05, 5.69]], "born_charges_e": [{"site": "Cr1", "mean": 3.39, "tensor": [[3.42, 0.15, 0.26], [-0.2, 3.35, -0.04], [-0.02, -0.01, 3.41]]}, {"site": "Cr2", "mean": 3.37, "tensor": [[3.2, 0.2, -0.19], [-0.15, 3.47, 0], [-0.02, -0.02, 3.44]]}, {"site": "Ti1", "mean": 3.69, "tensor": [[3.4, 0.62, 0.47], [0.85, 4.0, 0.43], [0.51, 0.45, 3.66]]}, {"site": "Ti2", "mean": 3.63, "tensor": [[3.47, -0.96, -0.11], [-0.63, 3.81, -0.35], [-0.03, -0.35, 3.63]]}, {"site": "O1", "mean": -2.38, "tensor": [[-2.57, -0.01, -0.06], [0.05, -2.16, 0.87], [-0.24, 1.06, -2.41]]}, {"site": "O2", "mean": -2.1, "tensor": [[-2.29, 0.05, -0.29], [-0.11, -1.82, 0.71], [-0.1, 0.92, -2.21]]}, {"site": "O3", "mean": -2.39, "tensor": [[-2.2, -0.1, 0.78], [-0.14, -2.51, -0.1], [0.77, -0.32, -2.45]]}, {"site": "O4", "mean": -2.6, "tensor": [[-2.33, 0.17, -0.65], [-0.08, -3.05, -0.62], [-0.75, -0.72, -2.42]]}, {"site": "O5", "mean": -2.25, "tensor": [[-2.01, 0.12, -0.79], [0.26, -2.5, -0.3], [-0.9, -0.5, -2.24]]}, {"site": "O6", "mean": -2.37, "tensor": [[-2.09, -0.24, 0.58], [0.15, -2.59, -0.6], [0.76, -0.5, -2.42]]}]}, "structure": {"cell": {"a": 5.044, "b": 5.051, "c": 5.416, "alpha": 63.62, "beta": 63.24, "gamma": 60.21}, "sites": [["Cr", "1a", 0, 0, 0], ["Cr", "1a", 0.3109, 0.3073, 0.0706], ["Ti", "1a", 0.5062, 0.5144, 0.4756], ["Ti", "1a", 0.8122, 0.7907, 0.5949], ["O", "1a", 0.0923, 0.4006, 0.791], ["O", "1a", 0.2106, 0.92, 0.2779], ["O", "1a", 0.3939, 0.7096, 0.7894], ["O", "1a", 0.5988, 0.2077, 0.288], ["O", "1a", 0.7102, 0.1048, 0.7897], ["O", "1a", 0.9134, 0.6061, 0.2704]], "relaxed_in": "r²SCAN+U (U = 1 eV on Cr and 1.4 eV on Ti)", "starting_structure": "a calculated one from the Open Quantum Materials Database"}, "ground_state": {"method": "r²SCAN+U", "program": "dft", "energy_above_hull_meV_per_atom": 23, "magnetic_order": "antiferromagnetic"}, "notes_on_the_results": {"notes": ["Where the gap without exact exchange is narrow or closed, as it is here, HSE06's electronic permittivity can be far off.", "The remaining notes are on the crystal's structure and ground state.", "The crystal's relaxation began in space group R-3 with 10 atoms in the primitive cell, and didn't keep that symmetry.", "The lowest calculated mixture of competing phases rests on the fitted energy of Cr, with which that metal's compounds are usually off by 0.1 eV for each of its atoms, and seldom by over 0.3. Alloys and other metal-rich compounds of Cr are left out in r²SCAN+U, and one of them might lower the mixture."]}, "run_times": {"this_property": ["HSE06 single point (20 atoms, 48 k-points, spin-polarised): 13 min on 16 vCPUs (AMD EPYC).", "HSE06 DFPT permittivity and Born charges with their ground state (20 atoms, 48 k-points, further k-points of its own for the field's response, spin-polarised): 6.1 min on 32 vCPUs (AMD EPYC).", "Together these used 6.6 vCPU-hours."]}}